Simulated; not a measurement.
{"formula": "CaTe", "space_group": "Fm-3m", "property": "the elastic constants, and the bulk, shear and Young's moduli", "method": {"name": "small strains, starting from the crystal as relaxed in BEEF-vdW", "program": "VASP 6.6.1", "run_in": "BEEF-vdW", "as_run": ["VASP strained the relaxed crystal, in BEEF-vdW."], "in_general": "The cell is strained slightly along each independent direction, its atoms are relaxed, and the elastic constants are read from the stresses, in the ground state's own method and magnetic order. The moduli are Hill's means for a dense polycrystal at 0 K. They say how a perfect crystal gives at first, and nothing of when it yields or breaks. Our DFT code, VASP or ABINIT gives the forces and stresses, and our own scripts fit the constants to them. Outside our DFT code they also relax the atoms, and they correct VASP's stress for its cutoff."}, "notes": ["VASP strained the relaxed crystal, in BEEF-vdW."], "structure": {"cell": {"a": 6.454}, "sites": [["Ca", "4a", 0, 0, 0], ["Te", "4b", 0.5, 0.5, 0.5]], "relaxed_in": "BEEF-vdW", "starting_structure": "a measured one from the Crystallography Open Database"}, "values": {"bulk_modulus_in_GPa": 35, "shear_modulus_in_GPa": 23, "Young's_modulus_in_GPa": 56}, "notes_on_the_results": {"notes": ["Elastic constants in GPa (atoms relaxed under strains of about 1%): C₁₁ = 75.8, C₁₂ = 14.2, C₄₄ = 18.9.", "A polycrystal, by Hill's mean: bulk modulus 34.8 GPa, shear modulus 23.0 GPa, Young's modulus 56.5 GPa, Poisson's ratio 0.23."]}, "run_times": {"this_calculation": ["The learned potential PET-OMat, finite-difference Hessian to precondition DFT's relaxation, 2 runs (2 atoms): 1 s each on 4 vCPUs (AMD EPYC).", "VASP, BEEF-vdW relaxation in a fixed cell for the elastic constants, 2 runs (2 atoms, 7×7×7 k-mesh, 1 step): 20 to 24 s each on 16 vCPUs (Intel Xeon).", "Together these used 12 vCPU-minutes."]}}